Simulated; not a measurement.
{"formula": "ZnMoO4·H2O", "space_group": "C2/c", "property": "spin–orbit splittings at the band edges", "method": {"name": "r²SCAN with spin–orbit coupling", "program": "dft", "known_error": "In our tests on 11 semiconductors with no atom heavier than tellurium, r²SCAN's split-off energies were typically 5% under the measured ones (in Carrier and Wei, arXiv:cond-mat/0403409), while its gaps are usually too narrow, and its spin splittings have had only one test against measurement (Sakano et al., arXiv:1205.3005)."}, "notes": ["The bands, and so the gap, were made self-consistent with spin–orbit coupling, with no atom moved.", "The crystal has an inversion, which with time reversal keeps every level twofold, so no band's spins are split.", "Coordinates of k are in the reciprocal axes of the conventional cell.", "The remaining notes are on the crystal's structure and ground state.", "In a wide-gap oxide of Ti, V, Nb, Ta, Mo or W, the gap in r²SCAN is typically 0 to 15% below the measured edge of absorption, by our tests."], "values": {"r²SCAN_gap_without_the_coupling_eV": 3.64, "r²SCAN_gap_with_the_coupling_eV": 3.64, "valence_top_at": "near k = (0.56, 0, −0.43)", "conduction_bottom_at": "zone-boundary point k = (0, 1, 0)", "valence_spin_splitting_meV": 0, "valence_spin_splitting_coefficient_α_eV_Å": 0, "conduction_spin_splitting_meV": 0, "conduction_spin_splitting_coefficient_α_eV_Å": 0}, "structure": {"cell": {"a": 7.157, "b": 8.544, "c": 8.022, "beta": 118.54}, "sites": [["Zn", "4a", 0, 0, 0], ["Mo", "4e", 0, 0.3195, 0.25], ["O", "4e", 0, 0.8725, 0.25], ["O", "8f", 0.1212, 0.2034, 0.1449], ["O", "8f", 0.2014, 0.4356, 0.4254], ["H", "8f", 0.1243, 0.1973, 0.8036]], "relaxed_in": "r²SCAN", "starting_structure": "a calculated one from the Open Quantum Materials Database"}, "ground_state": {"method": "r²SCAN", "program": "dft", "energy_above_hull_meV_per_atom": 9, "magnetic_order": "none"}, "notes_on_the_results": {"notes": ["Without the coupling, neither edge is a threefold level that lies clear of the other bands, so no split-off energy is given."]}, "run_times": {"this_property": ["r²SCAN+SOC single point with band energies (18 atoms, 45 k-points, with a search for the band edges over many further k-points): 21 s on 16 vCPUs (Intel Xeon)."]}}